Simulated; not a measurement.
{"property": "formation energy and charge levels of a defect in a 2D semiconductor or insulator", "host": "monolayer MoS₂ (2H)", "formula": "MoS2", "defect": "Y on a site of Mo beside a vacancy on a site of S", "symbol": "Y_Mo–v_S", "series": ["Atoms on a site of Mo, beside a vacancy on a site of S, in monolayer MoS₂, with what is put in changing", "Monolayers with Y on the site of a cation beside a vacancy on the site of an anion, with the host changing"], "method": "Plane-wave PAW DFT in our DFT code, on a free-standing monolayer that repeats only in its plane, with no symmetry and no vibrations. r²SCAN+rVV10 made 77 rough relaxations in a cell of 48 sites at one k-point, from different sites, remade bonds, random moves and net spins, and from the lowest neutral shapes among 120 relaxations in the learned potential PET-MAD and in another. r²SCAN+rVV10 relaxed the lowest few at each charge in the main cell of 108 sites at Γ, and HSE06, which has no dispersion here, relaxed the lowest few of those, and each charge's shape at the next. r²SCAN+rVV10 also tried HSE06's lowest. rev-vdW-DF2 relaxed only r²SCAN+rVV10's lowest, or failing that HSE06's. Each of these three functionals has its own lattice, which is held. Forces were brought under 0.025 eV/Å. The charges from −2 to +2 were tried. The screened hybrid is a single point on HSE06's structure. It is r²SCAN with a share of exact exchange that follows the sheet's calculated screening, from 6% at short range to 100% at long range. Spin–orbit coupling is only in the values that name it, which are single points with any moment along the normal. Each listed charge's lowest state in the main cell was tested by our DFT code's search for lower electronic states. A charged cell is corrected to a lone defect by our own form of the dielectric-slab correction (after Komsa and others, Phys. Rev. X 4, 031044), with r²SCAN+rVV10's static polarisabilities and the far atoms' potentials.", "lab_check_and_known_error": "This kind missed its lab check for levels, sites and ionisation energies, and passed it for the type of doping. The levels were measured by tunnelling in Mo and W dichalcogenides on substrates, while these sheets are free, and are themselves uncertain by 0.1 to 0.35 eV. With spin–orbit shifts added, HSE06's one-electron levels missed 21 measured depths by 0.30 eV on average (14% of the gap, against a mark of 10%), mostly by being shallower, and ordered 87% of clearly different pairs rightly. Its charge transition levels missed 12 by 0.29 eV (15%), the screened hybrid's by 0.27 (14%), and both ordered only 55% rightly. HSE06 had the measured type of doping in 24 of 26 cases, and the site, shape or spin in 10 of 14, some of them measured on thicker crystals, and two hosts' ionisation energies missed by 3% on average. Before doubtful measurements were set aside those were 25 of 29, 10 of 15 and, for three hosts, 6%. No formation energy was checked against a measurement. In r²SCAN+rVV10, and mostly in Mo and W dichalcogenides, a cell about twice as large moved formation energies and levels by 0.02 eV on average (under 1% of the mean energy or gap), though a shallow carrier's can move by 0.2. In that functional VASP repeated 49 formation energies to 0.02 eV on average (0.7% of their mean size), and 99 levels to under 0.01 eV (0.3% of the gap). In 59 cases from across this kind, a search with three times the starts found an HSE06 state that was over 0.1 eV lower (4% of a typical gap) at 10 of 195 charges, by up to 0.85 eV, though at none in a Mo or W dichalcogenide.", "definitions": "A defect counts as named while its guests stay near their sites and no other atom leaves its own by most of a bond. Other defects of the same atoms, such as swaps, weren't searched in full. Charge transition levels are thermodynamic, between the lowest shapes and spins found at each charge, and include the weakly screened energy of charging a sheet in vacuum. Of the band gaps, only the screened hybrid's and G₀W₀'s have that energy too, so a level just beyond another method's edge (a negative depth) can be inside a free sheet's gap. The screened hybrid's depths can be a few tenths of an eV too large, as its gap is mostly wider than G₀W₀'s and lacks spin–orbit coupling. A substrate or a dielectric would narrow the gap, and make donors and acceptors shallower. A carrier spreads over the cell if its mean weight on the outer half of the atoms is over 60% of that on all. A charge that is only such a carrier isn't counted, and a method that doesn't hold a charge has no value for its levels. A defect that is positive at mid-gap acts as a donor, and one that is negative as an acceptor, while a neutral one may still be a deep trap. There two charges are given where a level lies within 0.1 eV, and a neutral defect's spread carrier counts as given up. The screening length is 2π times the in-plane polarisability. One-electron levels are Kohn–Sham eigenvalues above that method's valence band, aligned by the far atoms with no charge correction. They're among the ten bands on either side of the last filled one, less those that spread over the cell. Without spin or spin–orbit coupling each holds two electrons. HSE06's solid reservoirs have r²SCAN+rVV10's cells, which are scaled to its own minimum unless they hold layers, chains or molecules. In a limit that is rich in one of the host's elements, the monolayer sets the other's, and no further compound is considered. A method in which the monolayer is unstable against its elements has no such limits. Heights count from the bent sheet, and nearest atoms are in Å from the defect's middle, with z along the normal. Moments are Hirshfeld's. A small v is a vacancy.", "notes": ["Y_Mo–v_S(+1) has another spin within 0.05 eV in HSE06, so its spin is undecided.", "Y_Mo–v_S(+1) has opposed moments in HSE06, which favours them, so it may be a broken-symmetry stand-in for the true spin state. Its largest moment is 0.8 μB there, and 0.6 in r²SCAN+rVV10.", "Y_Mo–v_S(0) has opposed moments in HSE06, which favours them, so it may be a broken-symmetry stand-in for the true spin state. Its largest moment is 0.9 μB there, and 0.7 in r²SCAN+rVV10.", "Y_Mo–v_S(-1) has opposed moments in HSE06, which favours them, so it may be a broken-symmetry stand-in for the true spin state. Its largest moment is 0.9 μB there, and 0.7 in r²SCAN+rVV10.", "Y_Mo–v_S(-1) ended with other moments in rev-vdW-DF2 than it started with.", "Y_Mo–v_S(-2) has opposed moments in HSE06, which favours them, so it may be a broken-symmetry stand-in for the true spin state. Its largest moment is 0.8 μB there, and 0.1 in r²SCAN+rVV10.", "In r²SCAN+rVV10 the level to the charge +2 lies well inside the valence band, and isn't listed.", "In HSE06 the charge +1 is stable over less than 0.15 eV, which is within the method's error.", "In HSE06 the charge -2 is stable over less than 0.15 eV, which is within the method's error."], "host_values": {"lattice_constants_Å": {"HSE06": [3.15], "r²SCAN+rVV10": [3.172], "rev-vdW-DF2": [3.17]}, "bonds_in_HSE06_Å": {"Mo–S": [2.39]}, "band_gap_eV": {"HSE06": 2.22, "screened hybrid": 2.75, "r²SCAN+rVV10": 1.77, "rev-vdW-DF2": 1.73, "r²SCAN+rVV10 with spin–orbit coupling": 1.73, "G₀W₀ from r²SCAN, on HSE06's structure": 2.49}, "valence_band_from_the_vacuum_eV": {"HSE06": -6.38, "screened hybrid": -6.66, "r²SCAN+rVV10": -6.16, "rev-vdW-DF2": -6.16, "r²SCAN+rVV10 with spin–orbit coupling": -6.12}, "static_screening_length_in_r²SCAN+rVV10_Å": 42.2, "formation_energy_eV_per_formula_unit": {"HSE06": -2.92, "r²SCAN+rVV10": -2.78, "rev-vdW-DF2": -2.68}}, "formation_energy_when_neutral_eV": {"from hcp Y, bcc Mo and α-S": {"HSE06": 3.45, "r²SCAN+rVV10": 3.15, "rev-vdW-DF2": 3.27}, "on the two limits": "They are lower bounds, since a guest's own compounds with the host's elements may form first, which can raise them by several eV.", "Mo-rich, with Y from hcp Y": {"HSE06": 1.99, "r²SCAN+rVV10": 1.76, "rev-vdW-DF2": 1.93}, "S-rich, with Y from hcp Y": {"HSE06": 0.53, "r²SCAN+rVV10": 0.37, "rev-vdW-DF2": 0.59}}, "energy_to_part_it_into_its_two_neutral_defects_eV": {"HSE06": 0.85, "r²SCAN+rVV10": 0.74, "rev-vdW-DF2": 0.69}, "charge_with_the_Fermi_level_at_mid_gap": {"HSE06": "0 or -1", "screened hybrid": "0 or -1", "r²SCAN+rVV10": "0 or -1", "rev-vdW-DF2": "-1"}, "charges_stable_within_the_gap": {"HSE06": [1, 0, -1, -2], "screened hybrid": [1, 0, -1, -2]}, "charge_transition_levels": [{"transition": "(+1/0)", "from_the_vacuum_eV": {"HSE06": -6.28, "screened hybrid": -6.26, "r²SCAN+rVV10": -6.25, "rev-vdW-DF2": -6.21, "r²SCAN+rVV10 with spin–orbit coupling": -6.24}, "above_the_valence_band_eV": {"HSE06": 0.1, "screened hybrid": 0.4, "r²SCAN+rVV10": -0.09, "rev-vdW-DF2": -0.05, "r²SCAN+rVV10 with spin–orbit coupling": -0.11}, "below_the_conduction_band_eV": {"HSE06": 2.12, "screened hybrid": 2.36, "r²SCAN+rVV10": 1.85, "rev-vdW-DF2": 1.78, "r²SCAN+rVV10 with spin–orbit coupling": 1.84}}, {"transition": "(0/-1)", "from_the_vacuum_eV": {"HSE06": -5.36, "screened hybrid": -5.34, "r²SCAN+rVV10": -5.35, "rev-vdW-DF2": -5.42, "r²SCAN+rVV10 with spin–orbit coupling": -5.34}, "above_the_valence_band_eV": {"HSE06": 1.02, "screened hybrid": 1.32, "r²SCAN+rVV10": 0.81, "rev-vdW-DF2": 0.74, "r²SCAN+rVV10 with spin–orbit coupling": 0.78}, "below_the_conduction_band_eV": {"HSE06": 1.2, "screened hybrid": 1.44, "r²SCAN+rVV10": 0.96, "rev-vdW-DF2": 0.99, "r²SCAN+rVV10 with spin–orbit coupling": 0.95}}, {"transition": "(-1/-2)", "from_the_vacuum_eV": {"HSE06": -4.27, "screened hybrid": -4.29, "r²SCAN+rVV10": -4.31, "rev-vdW-DF2": -4.37, "r²SCAN+rVV10 with spin–orbit coupling": -4.31}, "above_the_valence_band_eV": {"HSE06": 2.1, "screened hybrid": 2.37, "r²SCAN+rVV10": 1.85, "rev-vdW-DF2": 1.79, "r²SCAN+rVV10 with spin–orbit coupling": 1.82}, "below_the_conduction_band_eV": {"HSE06": 0.12, "screened hybrid": 0.38, "r²SCAN+rVV10": -0.08, "rev-vdW-DF2": -0.06, "r²SCAN+rVV10 with spin–orbit coupling": -0.09}}], "agreement_of_the_methods": "HSE06, r²SCAN+rVV10 and rev-vdW-DF2 agree on the sign of the formation energy from the elements, and span 0.30 eV, or 9% of the largest. HSE06, screened hybrid, r²SCAN+rVV10 and rev-vdW-DF2 agree on its charge at mid-gap, though a level lies close to there. From the vacuum, the 4 functionals' (+1/0) levels span 0.07 eV, or 3% of HSE06's gap. From the vacuum, the 4 functionals' (0/-1) levels span 0.08 eV, or 4% of HSE06's gap. From the vacuum, the 4 functionals' (-1/-2) levels span 0.10 eV, or 5% of HSE06's gap.", "states": [{"charge": 1, "method": "HSE06", "net_spin_μB": 0, "structure": "One Y lies 0.48 Å along the normal and 0.23 Å sideways from a site of Mo, with 6 S at 2.56 (×2), 2.71, 2.74 (×2) and 3.36 Å and 6 Mo at 3.21 (×2), 3.28, 3.30 and 3.45 (×2) Å. A site of S is empty, and around it Mo–Mo is 3.14 Å, against 3.15 Å in the perfect sheet. The two sites are 2.39 Å apart. The sheet bends by 0.2 Å across the cell.", "largest_moments_μB": ["Mo 0.77", "Mo -0.51", "Mo -0.33", "Mo -0.31", "Mo 0.28", "Y 0.07", "S 0.06"], "Bader_charges_e": ["Y +1.81"], "one_electron_levels_in_the_gap_eV": {"HSE06": ["0.78: up, empty, 63% on Mo, 33% on S, 5% on Y", "1.05: up, empty, 56% on Mo, 36% on S, 8% on Y", "1.65: up, empty, 68% on Mo, 29% on S", "2.06: up, empty, 70% on Mo, 29% on S", "0.82: down, empty, 59% on Mo, 35% on S, 6% on Y", "1.06: down, empty, 56% on Mo, 36% on S, 8% on Y", "1.75: down, empty, 69% on Mo, 26% on S, 5% on Y", "1.99: down, empty, 62% on Mo, 35% on S"], "r²SCAN+rVV10 with spin–orbit coupling": ["0.03 (×2): filled", "0.37 (×2): empty", "0.56 (×2): empty", "1.12: empty", "1.20: empty", "1.45: empty", "1.54: empty", "1.72: empty"]}, "charge_correction_eV": 0.76, "nearest_atoms": ["Y 0.02 -0.80 0.50", "S -1.59 -1.94 -1.36", "S 1.61 -1.98 -1.38", "S -0.02 0.90 -1.65", "S -1.83 -2.03 1.77", "S 1.85 -2.09 1.75", "Mo -1.61 1.87 -0.21", "Mo 1.52 1.94 -0.32", "S 2.84 0.80 1.40", "S -3.03 0.87 1.47", "S 1.49 3.55 1.39", "S -1.54 3.56 1.42", "Mo -1.65 -3.79 0.13", "Mo -3.24 -1.04 0.05", "Mo 1.63 -3.83 0.13", "Mo 3.25 -1.12 0.01"], "next_states_found": [{"higher_by_eV": {"HSE06": 0.02}, "net_spin_μB": 2, "structure": "One Y lies 0.28 Å along the normal and 0.14 Å sideways from a site of Mo, with 5 S at 2.58 (×2) and 2.65 (×3) Å and 6 Mo at 3.23 (×2), 3.26 (×2) and 3.37 (×2) Å. A site of S is empty, and around it Mo–Mo is 3.21 Å, against 3.15 Å in the perfect sheet. The two sites are 2.39 Å apart. Its moments are opposed (a broken-symmetry state), so this isn't a true gap between multiplets."}, {"higher_by_eV": {"HSE06": 0.08}, "net_spin_μB": 4, "structure": "One Y lies 0.25 Å along the normal and 0.10 Å sideways from a site of Mo, with 5 S at 2.58 (×2) and 2.64 (×3) Å and 6 Mo at 3.26 (×4) and 3.35 (×2) Å. A site of S is empty, and around it Mo–Mo is 3.19 Å, against 3.15 Å in the perfect sheet. The two sites are 2.39 Å apart."}]}, {"charge": 0, "method": "HSE06", "net_spin_μB": 1, "structure": "One Y lies 0.29 Å along the normal and 0.19 Å sideways from a site of Mo, with 5 S at 2.59 (×2) and 2.66 (×3) Å and 6 Mo at 3.17 (×2), 3.26 (×2) and 3.40 (×2) Å. A site of S is empty, and around it Mo–Mo is 3.16 Å, against 3.15 Å in the perfect sheet. The two sites are 2.39 Å apart.", "largest_moments_μB": ["Mo 0.87", "Mo -0.79", "Mo 0.36", "Mo 0.33", "Mo 0.31", "Mo -0.31", "Mo 0.06"], "Bader_charges_e": ["Y +1.78"], "one_electron_levels_in_the_gap_eV": {"HSE06": ["0.14 (×2): up, filled, 62% on Mo, 34% on S, 5% on Y", "1.14: up, empty, 58% on Mo, 35% on S, 8% on Y", "1.91: up, empty, 73% on Mo, 24% on S", "2.05: up, empty, 63% on Mo, 34% on S", "0.02: down, filled, 65% on Mo, 32% on S", "0.12: down, filled, 60% on Mo, 33% on S, 6% on Y", "0.93: down, empty, 64% on Mo, 31% on S, 6% on Y", "1.32: down, empty, 56% on Mo, 36% on S, 8% on Y", "2.00: down, empty, 71% on Mo, 26% on S", "2.19: down, empty, 65% on Mo, 33% on S"], "r²SCAN+rVV10 with spin–orbit coupling": ["0.03: filled", "0.10 (×2): filled", "0.16: filled", "0.50: empty", "0.64: empty", "0.77: empty", "1.34: empty", "1.41: empty", "1.57: empty", "1.71: empty"]}, "nearest_atoms": ["Y 0.01 -0.82 0.27", "S -1.65 -1.97 -1.46", "S 1.65 -1.97 -1.47", "S 1.81 -2.02 1.69", "S -1.81 -2.00 1.69", "S -0.01 0.96 -1.71", "Mo -1.59 1.88 -0.23", "Mo 1.57 1.89 -0.24", "S 2.99 0.85 1.43", "S -3.02 0.86 1.44", "S -1.53 3.55 1.43", "S 1.51 3.55 1.43", "Mo -1.66 -3.78 0.08", "Mo -3.25 -1.03 0.01", "Mo 1.65 -3.79 0.08", "Mo 3.25 -1.05 0.00"], "next_states_found": [{"higher_by_eV": {"HSE06": 0.07}, "net_spin_μB": 3, "structure": "One Y lies 0.31 Å along the normal and 0.17 Å sideways from a site of Mo, with 5 S at 2.58 (×2), 2.67 (×2) and 2.68 Å and 6 Mo at 3.17 (×2), 3.25, 3.27 and 3.39 (×2) Å. A site of S is empty, and around it Mo–Mo is 3.10 Å, against 3.15 Å in the perfect sheet. The two sites are 2.39 Å apart."}]}, {"charge": -1, "method": "HSE06", "net_spin_μB": 0, "structure": "One Y lies 0.20 Å along the normal and 0.15 Å sideways from a site of Mo, with 5 S at 2.58 (×2), 2.63 (×2) and 2.65 Å and 6 Mo at 3.20 (×2), 3.25 (×2) and 3.34 (×2) Å. A site of S is empty, and around it Mo–Mo is 3.15 Å, against 3.15 Å in the perfect sheet. The two sites are 2.39 Å apart.", "largest_moments_μB": ["Mo -0.92", "Mo 0.92", "Mo 0.22", "Mo -0.22", "Mo 0.10", "Mo -0.10", "S 0.05"], "Bader_charges_e": ["Y +1.77"], "one_electron_levels_in_the_gap_eV": {"HSE06": ["0.05: up, filled, 67% on Mo, 31% on S", "0.25: up, filled, 58% on Mo, 34% on S, 7% on Y", "0.40: up, filled, 63% on Mo, 32% on S, 5% on Y", "1.31: up, empty, 56% on Mo, 36% on S, 8% on Y", "2.08: up, empty, 73% on Mo, 24% on S", "0.05: down, filled, 67% on Mo, 31% on S", "0.25: down, filled, 58% on Mo, 34% on S, 7% on Y", "0.40: down, filled, 63% on Mo, 32% on S, 5% on Y", "1.31: down, empty, 56% on Mo, 36% on S, 8% on Y", "2.08: down, empty, 73% on Mo, 24% on S"], "r²SCAN+rVV10 with spin–orbit coupling": ["0.07 (×2): filled", "0.23 (×2): filled", "0.36 (×2): filled", "0.81 (×2): empty", "1.55 (×2): empty"]}, "charge_correction_eV": 0.75, "nearest_atoms": ["Y 0.00 -0.84 0.17", "S 1.68 -1.96 -1.51", "S -1.68 -1.96 -1.51", "S -1.79 -1.97 1.65", "S 1.79 -1.97 1.65", "Mo 1.58 1.91 -0.24", "Mo -1.57 1.91 -0.24", "S 0.00 1.01 -1.73", "S -3.00 0.86 1.42", "S 3.00 0.86 1.42", "S 1.52 3.57 1.43", "S -1.52 3.57 1.43", "Mo 1.62 -3.76 0.06", "Mo -1.61 -3.76 0.06", "Mo 3.24 -1.04 -0.02", "Mo -3.24 -1.04 -0.02"], "next_states_found": [{"higher_by_eV": {"HSE06": 0.1}, "net_spin_μB": 2, "structure": "One Y lies 0.22 Å along the normal and 0.13 Å sideways from a site of Mo, with 5 S at 2.58 (×2), 2.62, 2.64 and 2.67 Å and 6 Mo at 3.20, 3.23 (×2), 3.26 and 3.33 (×2) Å. A site of S is empty, and around it Mo–Mo is 3.10 Å, against 3.15 Å in the perfect sheet. The two sites are 2.39 Å apart."}, {"higher_by_eV": {"HSE06": 0.29}, "net_spin_μB": 4, "structure": "One Y lies 0.27 Å along the normal and 0.14 Å sideways from a site of Mo, with 5 S at 2.58 (×2) and 2.64 (×3) Å and 6 Mo at 3.25 (×4) and 3.33 (×2) Å. A site of S is empty, and around it Mo–Mo is 3.33 Å, against 3.15 Å in the perfect sheet. The two sites are 2.39 Å apart. The sheet bends by 0.1 Å across the cell."}]}, {"charge": -2, "method": "HSE06", "net_spin_μB": 1, "structure": "One Y lies 0.13 Å along the normal and 0.12 Å sideways from a site of Mo, with 5 S at 2.57, 2.59, 2.61 and 2.63 (×2) Å and 6 Mo at 3.16, 3.20 (×2), 3.27, 3.30 and 3.34 Å. A site of S is empty, and around it Mo–Mo is 3.15 Å, against 3.15 Å in the perfect sheet. The two sites are 2.39 Å apart.", "largest_moments_μB": ["Mo 0.84", "Mo -0.56", "Mo 0.23", "Mo 0.13", "Mo 0.09", "Y 0.08", "S 0.06"], "Bader_charges_e": ["Y +1.75"], "one_electron_levels_in_the_gap_eV": {"HSE06": ["0.17: up, filled, 67% on Mo, 30% on S", "0.39: up, filled, 58% on Mo, 34% on S, 8% on Y", "0.42: up, filled, 65% on Mo, 31% on S", "0.77: up, filled, 52% on Mo, 39% on S, 9% on Y", "2.20: up, empty, 75% on Mo, 22% on S", "0.26: down, filled, 66% on Mo, 30% on S", "0.57: down, filled, 61% on Mo, 32% on S, 7% on Y", "0.65: down, filled, 59% on Mo, 34% on S, 7% on Y", "1.43: down, empty, 55% on Mo, 37% on S, 8% on Y"], "r²SCAN+rVV10 with spin–orbit coupling": ["0.21: filled", "0.27: filled", "0.38: filled", "0.44: filled", "0.56: filled", "0.62: filled", "0.67: filled", "0.97: empty", "1.62: empty", "1.68: empty"]}, "charge_correction_eV": 3.05, "nearest_atoms": ["Y 0.01 -0.85 0.09", "S 1.67 -1.96 -1.58", "S -1.71 -1.96 -1.56", "S 1.74 -1.94 1.64", "Mo 1.57 1.88 -0.20", "S -1.78 -1.95 1.62", "Mo -1.57 1.91 -0.25", "S -0.01 1.03 -1.75", "S -3.01 0.87 1.41", "S 3.02 0.89 1.44", "S -1.53 3.57 1.43", "S 1.51 3.58 1.44", "Mo 3.21 -0.97 -0.03", "Mo 1.61 -3.74 0.03", "Mo -1.64 -3.75 0.03", "Mo -3.25 -1.02 -0.03"], "next_states_found": [{"higher_by_eV": {"HSE06": 0.25}, "net_spin_μB": 3, "structure": "One Y lies 0.15 Å along the normal and 0.13 Å sideways from a site of Mo, with 5 S at 2.59 (×3) and 2.62 (×2) Å and 6 Mo at 3.20 (×2), 3.25 (×2) and 3.34 (×2) Å. A site of S is empty, and around it Mo–Mo is 3.36 Å, against 3.15 Å in the perfect sheet. The two sites are 2.39 Å apart."}]}], "run_times": ["r²SCAN+rVV10 single point in our DFT code (48 atoms): 16 s on 4 vCPUs (AMD EPYC).", "r²SCAN+rVV10 rough relaxations of the search, up to eight in turn, in our DFT code, 19 runs (47 atoms): 65 to 3,484 s each on 4 vCPUs (AMD EPYC, Intel Xeon).", "relaxations with a learned potential, and not DFT (47 atoms): 7 s on one shared H100.", "relaxations with the learned potential PET-MAD, and not DFT (47 atoms): 110 s on 16 vCPUs (AMD EPYC).", "r²SCAN+rVV10 single point in our DFT code, 6 runs (107 to 108 atoms): 25 to 271 s each on 16 vCPUs (AMD EPYC, Intel Xeon).", "r²SCAN+rVV10 relaxation in our DFT code, 15 runs (107 atoms): 44 to 554 s each on 16 vCPUs (AMD EPYC, AMD EPYC 9755, Intel Xeon, Intel Xeon 6975P-C).", "HSE06 single point in our DFT code (108 atoms): 13 s on one H200.", "HSE06 relaxation in our DFT code, 15 runs (107 atoms): 12 to 38 s each on one H100.", "HSE06 search for a lower electronic state in our DFT code, 5 runs (107 atoms): 32 to 66 s each on one H100.", "r²SCAN+rVV10 search for a lower electronic state in our DFT code, 5 runs (107 atoms): 278 to 5,297 s each on 16 vCPUs (AMD EPYC, Intel Xeon).", "screened hybrid single point in our DFT code (108 atoms): 22 s on one H200.", "screened hybrid single point with a search for a lower electronic state in our DFT code, 4 runs (107 atoms): 80 to 102 s each on one H100.", "rev-vdW-DF2 single point in our DFT code (108 atoms): 21 s on 16 vCPUs (AMD EPYC).", "rev-vdW-DF2 relaxation with a search for a lower electronic state in our DFT code, 4 runs (107 atoms): 163 to 541 s each on 16 vCPUs (Intel Xeon).", "r²SCAN+rVV10 spin–orbit single point in our DFT code (108 atoms): 10 s on one H200.", "r²SCAN+rVV10 spin–orbit single point with a search for a lower electronic state in our DFT code, 4 runs (107 atoms): 32 to 46 s each on one H100."]}